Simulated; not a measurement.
{"material": "amorphous SiO₂/largely crystalline HfO₂ with an oxide layer of 75% Mo and 25% Gd", "family": "dipole layers between amorphous silica and largely crystalline hafnia", "design": {"dopant": "Mo", "codopant": "Gd", "share": 25}, "added_cations_1e14_per_cm2": {"Gd": 1.81, "Mo": 5.44}, "method": "Learned potentials made this structure. NEP89 quenched the two films, and PET-MAD relaxed them, and then, with every mass set to 25 u, melted the middle of the stack at 5000 K, held it at 3200 K for 4.5 ps, cooled it to 1400 K in 9 ps and then to 100 K, and relaxed it. r²SCAN in VASP at 420 eV (PAW, Γ point, dipole correction) then relaxed it for up to 12 steps, towards 0.12 eV/Å. Atoms tagged 0 stayed where the potentials put them, and those tagged 2 moved as one body. A threshold shift is the vacuum step of a blank, which is the same stack with a layer of HfO₂, less this stack's. The learned potential is poor for open 4f shells, so it melted Y in place of Gd, and only the DFT relaxation tells the two apart. There Gd is trivalent, with its 4f electrons held in the core, so their levels are left out of the gap. Our DFT code has no PAW file of Eu, Gd or Yb with 4f in the core, so VASP calculated these cells. The undoped ones are our DFT code's.", "check_against_measurements": "This method missed its check: for six elements, differences between mean shifts were 0.32 V off, where 0.25 was allowed and predicting no change gives 0.44. That supports a large change's direction, and not its size. The other quantities are unchecked. Measured with Gd alone, in other stacks: about −0.35 V from a cap of unknown dose, though +0.11 V without the gate's silicon overlayer (Caraveo-Frescas et al., Applied Physics Letters, 2012). No measured shift was compared for Mo.", "limits": "There is no silicon channel, gate metal or fixed charge, and the layer was put at the interface by hand. The potentials have no explicit long-range electrostatics. PET-MAD's energies favour large dipoles more than r²SCAN's do, so it probably exaggerates differences between layers. The slab's free faces can set its gap. The melt's height is fixed by an assumed volume for each oxide, which the added thickness mostly repeats.", "note": "This is one small glass. Its step scatters from glass to glass by 0.6 to 1.2 V, depending on the layer, so only the mean of many is a prediction. A state's shares are of its weight inside VASP's PAW spheres, and another division would give other shares.", "zero_of_the_shifts": "The blank only adds HfO₂ to HfO₂, which should shift nothing, yet its vacuum step lies 0.26 ± 0.05 V from that of the stack with no layer, for an unknown cause. So the zero of these shifts is unsure by about that much, and those from the blank were mostly more negative than the measured ones.", "threshold_shift_of_all_cells_V": {"mean": -0.372, "standard_error": 0.076, "cells": 127, "mean_from_the_stack_with_no_layer": -0.111}, "r2SCAN": {"vacuum_step_hafnia_less_silica_eV": -0.547, "slab_gap_eV": 1.851, "highest_filled_state_shares": {"Si": 0.0, "O": 0.95, "Hf": 0.05, "Gd": 0.0, "Mo": 0.0}, "lowest_empty_state_shares": {"Si": 0.0, "O": 0.25, "Hf": 0.0, "Gd": 0.0, "Mo": 0.75}, "threshold_shift_V": -1.474, "largest_force_left_eV_per_angstrom": 0.425, "dopants": {"Gd": {"effective_coordination_number": 6.64, "oxygen_bond_angstrom": 2.368, "share_of_its_oxygens_on_Si": 0.08, "share_of_its_oxygens_on_Hf": 0.5}, "Mo": {"effective_coordination_number": 4.21, "oxygen_bond_angstrom": 1.815, "share_of_its_oxygens_on_Si": 0.3, "share_of_its_oxygens_on_Hf": 0.33}}, "Si_O_Si_bridges": 43, "oxygens_on_one_Si": 10, "O_O_bonds": 0}, "structure_from_the_learned_potentials": {"cell_angstrom": [10.5, 10.5, 30.0], "elements": "Si O O Si O O Si O O O O O O O O O O O Si Si O Si O O O O Si Si O O Si O O Si Si O Si O Si Si O O O O Si Si O O O O O O O Si Si O O O Si Si Si O O Si O O O Si O O O Si O Hf Hf O Hf O O O Hf O O Hf O O O O O O Hf Hf Hf O O O O Hf O Hf Hf O O Hf Hf O O Hf O Hf Hf O Hf O Hf O Hf O O O O O Hf O O Hf O O O Hf O O O O O O O O O O O Hf O Hf O O O O O Gd Mo Mo Mo O O O O O Mo Mo O O O Mo O O O O O Gd O O O", "tags": "11011001011100100110111101100100010001010000011110010010001101101000101011122212211221222112121122221112122112222112111122112212112121122122111211111111111111111111111111111", "positions_angstrom": [[2.837, 9.663, 10.833], [3.433, 6.86, 9.457], [6.627, 9.704, 5.206], [9.508, 2.348, 11.728], [7.829, 6.553, 11.901], [6.718, 4.893, 7.4], [4.509, 2.993, 8.113], [5.887, 2.929, 8.969], [7.6, 8.615, 7.498], [0.164, 1.341, 12.228], [5.332, 6.182, 11.104], [6.952, 10.095, 9.798], [5.556, 5.339, 5.063], [1.045, 4.351, 5.724], [3.98, 9.855, 9.696], [8.348, 3.036, 8.063], [1.243, 9.675, 5.337], [7.403, 4.827, 9.953], [1.115, 6.04, 11.047], [0.204, 8.68, 6.114], [3.486, 8.346, 11.587], [7.449, 7.777, 12.905], [2.634, 0.288, 11.954], [0.627, 7.205, 10.053], [4.457, 6.346, 7.182], [8.039, 2.678, 15.239], [3.906, 6.894, 10.99], [7.862, 9.688, 6.283], [9.864, 2.401, 6.026], [1.032, 4.756, 10.131], [4.021, 10.445, 8.223], [7.293, 3.114, 5.615], [2.915, 6.08, 5.09], [0.857, 3.217, 9.686], [3.371, 5.82, 8.245], [4.822, 3.277, 6.534], [7.117, 3.914, 8.644], [8.039, 1.645, 11.53], [1.555, 5.878, 5.979], [6.9, 6.21, 10.625], [3.652, 4.265, 8.663], [3.831, 10.454, 5.102], [1.917, 5.953, 7.56], [3.85, 1.557, 8.312], [6.113, 4.17, 6.061], [1.788, 1.682, 12.071], [6.992, 7.433, 9.595], [6.799, 4.671, 13.852], [5.895, 7.675, 13.317], [1.891, 1.73, 5.955], [5.171, 9.845, 7.241], [1.917, 2.35, 10.554], [8.015, 0.734, 6.772], [0.844, 2.901, 6.46], [5.177, 7.191, 14.678], [9.223, 9.119, 5.605], [2.683, 10.059, 7.387], [0.941, 3.118, 8.073], [0.287, 8.64, 9.332], [7.707, 8.795, 9.123], [2.395, 0.167, 5.9], [0.565, 6.125, 12.575], [3.209, 9.216, 17.748], [8.362, 2.306, 6.592], [1.4, 9.561, 10.064], [4.749, 7.971, 5.184], [0.517, 7.113, 5.722], [4.431, 6.442, 5.568], [9.232, 8.918, 9.685], [0.293, 8.938, 7.72], [9.88, 2.831, 10.236], [5.069, 9.499, 5.642], [0.842, 0.238, 16.775], [3.641, 0.233, 19.156], [6.344, 9.242, 20.739], [3.686, 9.02, 23.118], [4.804, 7.272, 23.406], [6.169, 0.269, 24.879], [10.404, 7.361, 21.208], [3.685, 5.525, 23.118], [4.801, 0.271, 23.404], [1.635, 5.045, 14.955], [0.813, 3.19, 16.742], [7.467, 9.014, 24.507], [3.686, 2.023, 23.116], [1.922, 3.272, 19.558], [8.937, 5.518, 23.118], [6.213, 2.015, 22.92], [8.611, 0.265, 24.929], [7.46, 3.186, 20.518], [5.482, 8.689, 17.139], [2.219, 9.019, 24.511], [1.105, 4.855, 20.684], [3.362, 3.772, 24.93], [2.974, 5.427, 19.868], [4.949, 3.799, 21.381], [8.611, 3.763, 24.928], [4.801, 3.773, 23.404], [8.616, 7.266, 24.935], [7.464, 2.014, 24.505], [0.911, 1.705, 18.109], [7.381, 0.572, 20.839], [4.656, 2.08, 19.297], [2.216, 2.021, 24.506], [1.188, 8.855, 17.155], [0.92, 3.771, 24.88], [8.938, 9.014, 23.118], [0.874, 9.238, 20.727], [7.897, 8.526, 19.852], [10.055, 7.266, 23.41], [10.051, 3.766, 23.405], [0.967, 9.01, 22.927], [7.466, 5.515, 24.507], [10.108, 0.227, 21.321], [3.255, 7.218, 18.934], [3.368, 7.273, 24.937], [9.027, 1.926, 20.698], [7.881, 5.83, 20.387], [6.354, 0.544, 13.502], [4.753, 0.244, 21.2], [6.215, 9.012, 22.923], [6.174, 7.266, 24.88], [9.152, 7.054, 19.605], [3.014, 1.742, 17.686], [6.17, 3.769, 24.878], [2.216, 5.521, 24.51], [0.183, 8.62, 18.862], [0.963, 2.015, 22.922], [5.057, 7.131, 18.258], [5.928, 2.039, 20.87], [6.214, 5.516, 22.922], [5.2, 4.563, 18.987], [0.964, 5.515, 22.924], [10.183, 3.613, 21.294], [7.626, 8.793, 16.848], [3.362, 0.272, 24.929], [8.936, 2.014, 23.114], [5.782, 0.211, 16.419], [0.925, 7.266, 24.886], [0.92, 0.271, 24.88], [1.708, 0.368, 19.637], [6.049, 5.453, 20.741], [5.321, 7.298, 21.149], [10.052, 0.265, 23.405], [5.295, 1.03, 11.26], [9.633, 1.88, 18.895], [4.965, 2.713, 15.237], [7.568, 9.184, 12.126], [1.923, 6.892, 17.454], [2.61, 2.672, 15.444], [2.114, 6.257, 13.795], [6.785, 0.338, 11.566], [5.252, 1.014, 14.931], [8.391, 7.728, 14.201], [9.282, 3.568, 12.763], [5.436, 9.687, 18.972], [9.159, 5.359, 15.345], [1.771, 7.742, 14.502], [8.315, 4.078, 14.318], [8.392, 7.416, 16.084], [3.977, 6.173, 14.122], [8.687, 6.41, 17.588], [10.134, 7.913, 16.103], [3.658, 3.676, 18.756], [3.305, 4.261, 17.165], [2.737, 8.556, 20.315], [0.127, 5.513, 19.17], [2.721, 5.98, 11.701], [3.591, 0.57, 14.751], [0.359, 5.287, 16.961], [2.224, 2.591, 13.299], [6.386, 6.856, 15.76], [4.438, 8.388, 15.452]]}, "structure_after_r2SCAN": {"cell_angstrom": [10.5, 10.5, 30.0], "elements": "Si O O Si O O Si O O O O O O O O O O O Si Si O Si O O O O Si Si O O Si O O Si Si O Si O Si Si O O O O Si Si O O O O O O O Si Si O O O Si Si Si O O Si O O O Si O O O Si O Hf Hf O Hf O O O Hf O O Hf O O O O O O Hf Hf Hf O O O O Hf O Hf Hf O O Hf Hf O O Hf O Hf Hf O Hf O Hf O Hf O O O O O Hf O O Hf O O O Hf O O O O O O O O O O O Hf O Hf O O O O O Gd Mo Mo Mo O O O O O Mo Mo O O O Mo O O O O O Gd O O O", "tags": "11011001011100100110111101100100010001010000011110010010001101101000101011122212211221222112121122221112122112222112111122112212112121122122111211111111111111111111111111111", "positions_angstrom": [[2.836, 9.592, 10.814], [3.348, 6.862, 9.447], [6.627, 9.704, 5.206], [9.508, 2.04, 11.704], [7.667, 6.445, 11.961], [6.718, 4.893, 7.4], [4.509, 2.993, 8.113], [5.89, 2.927, 8.946], [7.6, 8.615, 7.498], [0.226, 1.091, 12.149], [5.218, 6.054, 10.979], [6.835, 9.989, 9.805], [5.556, 5.339, 5.063], [1.045, 4.351, 5.724], [3.968, 9.805, 9.674], [8.348, 3.036, 8.063], [1.243, 9.675, 5.337], [7.406, 4.773, 9.971], [0.965, 5.968, 11.001], [0.204, 8.68, 6.114], [3.458, 8.279, 11.578], [7.124, 7.608, 12.974], [2.728, 0.266, 11.894], [0.522, 7.154, 10.013], [4.457, 6.346, 7.182], [7.577, 2.139, 14.924], [3.798, 6.804, 10.991], [7.862, 9.688, 6.283], [9.864, 2.401, 6.026], [0.779, 4.665, 10.13], [4.021, 10.445, 8.223], [7.293, 3.114, 5.615], [2.915, 6.08, 5.09], [0.768, 3.122, 9.68], [3.371, 5.82, 8.245], [4.822, 3.277, 6.534], [7.117, 3.914, 8.644], [8.084, 1.242, 11.654], [1.555, 5.878, 5.979], [6.82, 6.127, 10.629], [3.652, 4.265, 8.663], [3.831, 10.454, 5.102], [1.917, 5.953, 7.56], [3.85, 1.557, 8.312], [6.113, 4.17, 6.061], [1.807, 1.607, 12.023], [7.007, 7.341, 9.589], [6.525, 4.068, 13.323], [5.555, 7.286, 13.26], [1.891, 1.73, 5.955], [5.171, 9.845, 7.241], [1.902, 2.337, 10.534], [8.015, 0.734, 6.772], [0.844, 2.901, 6.46], [4.86, 6.643, 14.57], [9.223, 9.119, 5.605], [2.683, 10.059, 7.387], [0.941, 3.118, 8.073], [0.242, 8.62, 9.332], [7.66, 8.74, 9.135], [2.395, 0.167, 5.9], [0.36, 5.977, 12.515], [2.627, 8.848, 17.644], [8.362, 2.306, 6.592], [1.379, 9.497, 10.086], [4.749, 7.971, 5.184], [0.517, 7.113, 5.722], [4.431, 6.442, 5.568], [9.191, 8.937, 9.676], [0.293, 8.938, 7.72], [9.832, 2.551, 10.202], [5.069, 9.499, 5.642], [0.08, -0.402, 16.792], [2.815, -0.359, 19.27], [5.627, 8.652, 20.744], [2.885, 8.351, 23.091], [4.003, 6.603, 23.38], [5.368, -0.4, 24.852], [9.691, 6.668, 21.18], [2.884, 4.857, 23.091], [4.0, -0.398, 23.377], [1.193, 4.669, 14.944], [0.114, 2.636, 16.603], [6.666, 8.346, 24.48], [2.885, 1.354, 23.089], [1.088, 2.718, 19.614], [8.136, 4.849, 23.092], [5.412, 1.346, 22.894], [7.81, -0.404, 24.902], [6.658, 2.562, 20.481], [4.642, 8.451, 17.193], [1.418, 8.35, 24.484], [0.249, 4.323, 20.716], [2.561, 3.104, 24.904], [2.139, 4.863, 19.985], [4.172, 3.128, 21.377], [7.81, 3.094, 24.901], [4.0, 3.105, 23.377], [7.815, 6.598, 24.908], [6.663, 1.345, 24.478], [0.128, 1.14, 17.974], [6.623, -0.059, 20.867], [3.788, 1.506, 19.399], [1.415, 1.352, 24.479], [0.472, 8.244, 17.266], [0.119, 3.102, 24.853], [8.137, 8.346, 23.091], [0.096, 8.644, 20.695], [7.138, 7.894, 19.882], [9.254, 6.598, 23.383], [9.25, 3.097, 23.378], [0.166, 8.341, 22.9], [6.665, 4.847, 24.48], [9.321, -0.422, 21.285], [2.788, 6.589, 19.116], [2.567, 6.604, 24.91], [8.264, 1.317, 20.659], [7.154, 5.204, 20.387], [5.832, 0.396, 13.379], [3.961, -0.38, 21.245], [5.414, 8.344, 22.896], [5.373, 6.598, 24.854], [8.394, 6.423, 19.576], [2.238, 1.316, 17.73], [5.369, 3.101, 24.852], [1.415, 4.853, 24.483], [-0.632, 8.009, 18.916], [0.162, 1.346, 22.896], [4.437, 6.732, 18.073], [5.151, 1.389, 20.87], [5.413, 4.848, 22.895], [4.345, 4.077, 19.045], [0.163, 4.846, 22.898], [9.374, 2.994, 21.28], [6.8, 8.063, 16.823], [2.561, -0.396, 24.902], [8.135, 1.345, 23.088], [5.36, -0.169, 16.341], [0.124, 6.597, 24.859], [0.119, -0.398, 24.853], [0.856, -0.201, 19.559], [5.348, 4.732, 20.754], [4.464, 6.584, 20.98], [9.251, -0.404, 23.378], [5.316, 1.226, 11.024], [8.9, 1.322, 18.877], [4.539, 2.42, 15.406], [7.147, 9.009, 12.184], [1.389, 6.422, 17.697], [2.124, 2.363, 15.504], [1.786, 5.883, 13.833], [6.57, 0.24, 11.569], [4.834, 0.761, 14.928], [7.969, 7.564, 14.328], [9.266, 3.235, 12.768], [4.737, 9.288, 19.053], [8.59, 4.866, 15.249], [1.527, 7.334, 14.648], [7.951, 3.582, 14.098], [7.702, 6.765, 16.088], [3.64, 5.651, 14.06], [7.968, 5.784, 17.602], [9.613, 7.16, 16.256], [2.794, 3.108, 18.858], [2.432, 3.842, 17.302], [2.035, 8.138, 20.172], [-0.644, 4.921, 19.134], [2.548, 5.923, 11.644], [3.163, 0.305, 14.772], [-0.217, 4.829, 16.951], [2.118, 2.507, 13.287], [6.089, 5.948, 15.413], [4.182, 7.83, 15.38]]}, "run_times": ["melt and quench of 2 cells with the learned potential PET-MAD, 64 runs (173 atoms): 2,677 to 6,083 s each on 4 vCPUs (AMD EPYC, Intel Xeon).", "r²SCAN relaxation in VASP, 128 runs (173 atoms): 1,698 to 10,120 s each on 16 vCPUs (AMD EPYC, Intel Xeon).", "HSE06 single point in VASP, 4 runs (173 atoms): 1,449 to 2,208 s each on 16 vCPUs (AMD EPYC, Intel Xeon)."]}